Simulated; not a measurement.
{"material": "amorphous Si₄₄Ca₄₀Al₁₆ oxide", "nominal_atomic_percent": {"Al": 6.35, "Ca": 15.87, "O": 60.32, "Si": 17.46}, "how_its_cells_were_made": "The learned potential PET-MAD-S 1.6 cooled 6 melts of about 99 atoms (starting temperature 3800 to 4400 K) at 84 to 96 K/ps, with its pressure corrected to DFT's, to 45% of their starting temperature, and then to 300 K in a few ps. VASP, in r²SCAN+rVV10 without spin, then relaxed each glass's atoms and volume at 0 K. Springs kept the hot anions from pairing. So fast a quench leaves more disorder than a real glass has, and the composition may really crystallise or unmix.", "cell": "Number 1 of 6. One cell's values scatter about the glass's.", "atoms_in_the_cell": {"Al": 6, "Ca": 16, "O": 61, "Si": 18}, "structure": {"method": "A learned potential's quench, last relaxed in r²SCAN+rVV10 by our DFT code.", "cubic_cell_side_angstrom": 10.968, "positions_angstrom": {"Al": [[8.9, 2.67, 8.97], [6.45, 1.94, 8.36], [5.97, 6.45, 5.42], [3.95, 2.68, 3.55], [6.46, 9.92, 7.11], [9.49, 9.64, 6.09]], "Ca": [[8.57, 4.59, 0.46], [7.01, 8.73, 10.73], [3.5, 7.2, 10.78], [10.29, 6.89, 3.32], [3.69, 1.1, 7.04], [10.92, 9.39, 0.69], [7.92, 1.28, 0.81], [2.49, 5.49, 5.6], [7.02, 8.88, 3.45], [0.76, 9.05, 8.39], [7.11, 0.78, 4.76], [0.84, 0.83, 4.61], [7.93, 4.45, 3.71], [3.66, 3.31, 10.19], [6.49, 5.28, 8.76], [1.7, 1.23, 1.64]], "O": [[5.14, 8.86, 6.87], [7.32, 3.16, 9.48], [10.41, 6.26, 8.08], [5.27, 7.39, 4.06], [7.06, 3.33, 1.68], [7.21, 6.61, 6.86], [0.03, 10.94, 2.5], [5.9, 7.8, 1.5], [10.68, 5.27, 10.53], [10.51, 7.95, 10.01], [5.78, 3.32, 7.36], [1.26, 3.06, 10.91], [9.43, 5.39, 5.81], [2.4, 5.32, 10.39], [3.48, 7.0, 2.22], [0.24, 2.21, 8.57], [2.85, 4.0, 3.87], [3.39, 0.53, 0.08], [0.73, 5.31, 4.25], [0.76, 4.29, 6.97], [0.73, 2.67, 3.15], [3.14, 10.22, 5.3], [1.62, 1.87, 6.28], [3.17, 1.05, 3.45], [9.76, 10.07, 7.82], [5.22, 1.51, 9.59], [4.55, 9.83, 9.83], [6.19, 10.88, 0.59], [2.69, 8.09, 7.13], [7.66, 9.76, 5.84], [1.28, 4.86, 1.77], [0.65, 0.53, 10.7], [8.26, 0.39, 2.8], [5.57, 5.32, 2.44], [9.24, 8.96, 2.74], [5.37, 4.62, 10.89], [7.28, 9.61, 8.64], [2.3, 7.81, 4.55], [2.79, 3.04, 8.2], [4.96, 2.37, 4.96], [9.69, 2.45, 10.56], [4.44, 2.98, 1.85], [9.61, 7.91, 5.87], [2.43, 10.78, 8.49], [3.09, 9.55, 2.76], [9.26, 3.92, 7.88], [7.69, 6.78, 4.46], [1.02, 7.96, 2.18], [5.42, 10.5, 3.85], [0.76, 9.51, 6.07], [5.98, 0.65, 7.13], [9.19, 5.39, 2.28], [8.24, 1.09, 8.49], [9.79, 10.78, 4.78], [2.09, 9.03, 10.46], [8.9, 10.35, 10.49], [7.54, 2.81, 5.36], [5.93, 4.76, 5.04], [4.47, 6.37, 6.44], [4.69, 7.11, 8.92], [8.35, 6.32, 9.9]], "Si": [[5.0, 0.26, 10.6], [10.22, 4.93, 7.16], [9.94, 6.52, 9.65], [8.63, 10.49, 8.91], [2.92, 10.29, 9.91], [1.37, 2.83, 7.51], [2.2, 8.93, 5.77], [8.5, 6.77, 5.87], [6.07, 3.33, 5.75], [9.58, 10.5, 3.16], [1.29, 4.17, 3.27], [1.14, 4.74, 0.18], [2.41, 8.06, 2.9], [5.62, 4.04, 1.4], [3.85, 10.56, 3.81], [5.1, 6.86, 2.54], [4.31, 7.62, 7.45], [0.25, 1.96, 10.18]]}}, "density": {"method": "The volume that VASP's r²SCAN+rVV10 gave after the learned potential's quench.", "known_error": "It was 4% from the measured density (root mean square) in 45 oxide glasses and dense films.", "g_per_cm3": 2.88}, "thermal_conductivity": {"method": "Calculated by the harmonic theory of Allen and Feldman, in r²SCAN+rVV10 without spin, by our plane-wave PAW DFT code. That relaxed the cell's atoms again at its volume, to 0.003 eV/Å, and found its force constants by perturbation theory, at 500 eV and Γ. They were interpolated to 4×4×4 wavevectors, with the long-ranged forces of the Born charges. A mode's diffusivity sums its couplings to the others by the heat flux, and we gave that sum's delta function a Gaussian's standard deviation of 1.3 meV, which is four spacings of the lower half of the modes. The modes have Bose–Einstein statistics, and the structure is frozen at every temperature. Anharmonicity, the long free paths of sound waves, any electrons' heat and a film's interfaces are left out.", "known_error": "It usually reads low, and it failed its check on films. For about 55 bulk oxide glasses at room temperature, it gave a median 0.8 of the measured value, and 0.65 to 1.1 for eight in ten. About a quarter of those were measured as diffusivities, which we multiplied by our own heat capacities. For 19 oxide and nitride films the median was 0.8 too, but that range was 0.5 to 1.6, and it predicted the changes between one laboratory's films no better than assuming none. In–Zn and In–Ga–Zn oxides read 0.45 to 0.75, and no oxide of Hf or Zr could be checked. Other temperatures are nearly unchecked, and the cold values can be much lower still, as Si₃N₄'s was at 100 K.", "cautions": ["Some of these results are doubtful; see the notes after them."], "at_300_k_w_per_m_k": 0.883, "along_x_y_and_z_at_300_k_w_per_m_k": [0.931, 0.856, 0.862], "by_temperature_w_per_m_k": {"100 K": 0.481, "150 K": 0.651, "200 K": 0.759, "250 K": 0.831, "300 K": 0.883, "400 K": 0.95, "500 K": 0.99, "600 K": 1.01}, "notes_on_the_results": {"cautions": ["In this cell, some interpolated modes away from Γ are imaginary, and are left out."]}}, "dielectric_response": {"method": "Perturbation theory in r²SCAN+rVV10 by our DFT code, on a shifted 2×2×2 mesh, with the ions' part from the harmonic modes at Γ. One soft mode can dominate that part in a cell.", "known_error": "These weren't themselves checked against measurements. In 356 oxide cells both constants were a median 2% above those of a method in VASP, whose static constant erred by about 25% against measured oxides. That one was 1.6 to 1.8 times too high for five of nine films with much La or Zr, and only 0.4 to 0.6 of the four highest measured constants, those of Nb₂O₅, SrTa₂O₆, LaLuO₃ and a bismuth borate.", "electronic_dielectric_constant": 2.71, "static_dielectric_constant": 10.5, "mean_born_charges_e": {"Al": 2.74, "Ca": 2.38, "O": -1.79, "Si": 3.03}}, "run_times": ["r²SCAN+rVV10 relaxation, perturbation theory with a field and Allen–Feldman sums in our DFT code (101 atoms): 468 s on 16 vCPUs (AMD EPYC)."]}